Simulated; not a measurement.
{"formula": "Na5WO4N", "space_group": "Cmc2_1", "property": "infrared spectrum", "method": {"name": "r²SCAN, from the harmonic vibrations at Γ and the Born charges", "program": "dft", "known_error": "In our tests of r²SCAN on 200 measured infrared and Raman lines of 41 crystals, half of the frequencies were within 1.6% and nine in ten within 7%, soft ones worst, but no intensity was compared with a measurement."}, "notes": ["By symmetry, the optical modes are 15A2, seen in Raman spectra alone; and 17A1 + 14B1 + 17B2, seen in both Raman and infrared spectra.", "Only a few kinds of bond are examined in naming a mode's motion, so it may also stretch others.", "The lines are at their harmonic, transverse frequencies. Stability away from Γ wasn't calculated. Intensities are areas, averaged over directions and for a mole of the formula as it's written. A relative one has the largest as 100, and is null where symmetry forbids the line. Brackets give the direction of the field that is absorbed. Only the main shares of the kinetic energy are given.", "The values leave out spin–orbit coupling.", "The remaining notes are on the crystal's structure and ground state.", "In a wide-gap oxide of Ti, V, Nb, Ta, Mo or W, the gap in r²SCAN is typically 0 to 15% below the measured edge of absorption, by our tests."], "caution": "Some of these results are doubtful; see the notes after them.", "structure": {"cell": {"a": 9.808, "b": 5.758, "c": 10.557}, "sites": [["Na", "4a", 0, 0.0878, 0], ["Na", "8b", 0.1848, 0.1511, 0.2308], ["Na", "8b", 0.1919, 0.4816, 0.4799], ["W", "4a", 0, 0.2906, 0.7156], ["O", "8b", 0.1354, 0.2221, 0.8459], ["O", "8b", 0.1366, 0.1691, 0.6012], ["N", "4a", 0, 0.4057, 0.1859]], "relaxed_in": "r²SCAN", "starting_structure": "a calculated one from the Materials Project"}, "values": {"infrared_active_lines": 48, "strongest_line_cm-1": 545, "its_intensity_km_per_mol": 784, "total_intensity_km_per_mol": 5166, "highest_polar_longitudinal_frequency_cm-1": 971, "lines": [{"frequency_cm-1": 62, "symmetry": "A2", "relative_intensity": null, "raman_active": true, "kinetic_energy": "W 56%, Na 23%"}, {"frequency_cm-1": 77, "symmetry": "A1 (∥ c)", "relative_intensity": 1, "raman_active": true, "kinetic_energy": "Na 45%, W 32%"}, {"frequency_cm-1": 95, "symmetry": "B2 (∥ b)", "relative_intensity": 4, "raman_active": true, "kinetic_energy": "Na 48%, W 43%"}, {"frequency_cm-1": 97, "symmetry": "A1 (∥ c)", "relative_intensity": 6, "raman_active": true, "kinetic_energy": "Na 41%, W 34%, O 15%"}, {"frequency_cm-1": 102, "symmetry": "B2 (∥ b)", "relative_intensity": 0, "raman_active": true, "kinetic_energy": "Na 54%, N 20%, W 19%"}, {"frequency_cm-1": 105, "symmetry": "A2", "relative_intensity": null, "raman_active": true, "kinetic_energy": "Na 91%"}, {"frequency_cm-1": 106, "symmetry": "A1 (∥ c)", "relative_intensity": 11, "raman_active": true, "kinetic_energy": "Na 86%"}, {"frequency_cm-1": 124, "symmetry": "B1 (∥ a)", "relative_intensity": 11, "raman_active": true, "kinetic_energy": "Na 85%"}, {"frequency_cm-1": 142, "symmetry": "A2", "relative_intensity": null, "raman_active": true, "kinetic_energy": "Na 84%"}, {"frequency_cm-1": 145, "symmetry": "A1 (∥ c)", "relative_intensity": 0, "raman_active": true, "kinetic_energy": "Na 63%, O 19%"}, {"frequency_cm-1": 153, "symmetry": "B1 (∥ a)", "relative_intensity": 8, "raman_active": true, "kinetic_energy": "Na 90%"}, {"frequency_cm-1": 154, "symmetry": "B2 (∥ b)", "relative_intensity": 10, "raman_active": true, "kinetic_energy": "Na 59%, W 29%"}, {"frequency_cm-1": 160, "symmetry": "A2", "relative_intensity": null, "raman_active": true, "kinetic_energy": "Na 90%"}, {"frequency_cm-1": 167, "symmetry": "B1 (∥ a)", "relative_intensity": 1, "raman_active": true, "kinetic_energy": "Na 92%"}, {"frequency_cm-1": 169, "symmetry": "B2 (∥ b)", "relative_intensity": 3, "raman_active": true, "kinetic_energy": "Na 79%"}, {"frequency_cm-1": 172, "symmetry": "A1 (∥ c)", "relative_intensity": 0, "raman_active": true, "kinetic_energy": "Na 98%"}, {"frequency_cm-1": 184, "symmetry": "B2 (∥ b)", "relative_intensity": 2, "raman_active": true, "kinetic_energy": "Na 96%"}, {"frequency_cm-1": 187, "symmetry": "B2 (∥ b)", "relative_intensity": 2, "raman_active": true, "kinetic_energy": "Na 99%"}, {"frequency_cm-1": 199, "symmetry": "A1 (∥ c)", "relative_intensity": 0, "raman_active": true, "kinetic_energy": "Na 93%"}, {"frequency_cm-1": 211, "symmetry": "A2", "relative_intensity": null, "raman_active": true, "kinetic_energy": "O 49%, Na 48%"}, {"frequency_cm-1": 212, "symmetry": "B1 (∥ a)", "relative_intensity": 3, "raman_active": true, "kinetic_energy": "Na 69%, O 23%"}, {"frequency_cm-1": 215, "symmetry": "A1 (∥ c)", "relative_intensity": 2, "raman_active": true, "kinetic_energy": "Na 85%"}, {"frequency_cm-1": 230, "symmetry": "A2", "relative_intensity": null, "raman_active": true, "kinetic_energy": "Na 82%"}, {"frequency_cm-1": 233, "symmetry": "B1 (∥ a)", "relative_intensity": 1, "raman_active": true, "kinetic_energy": "Na 75%"}, {"frequency_cm-1": 237, "symmetry": "B2 (∥ b)", "relative_intensity": 3, "raman_active": true, "kinetic_energy": "Na 47%, O 29%"}, {"frequency_cm-1": 240, "symmetry": "B1 (∥ a)", "relative_intensity": 5, "raman_active": true, "kinetic_energy": "Na 51%, O 46%"}, {"frequency_cm-1": 244, "symmetry": "B2 (∥ b)", "relative_intensity": 0, "raman_active": true, "kinetic_energy": "Na 80%"}, {"frequency_cm-1": 252, "symmetry": "A2", "relative_intensity": null, "raman_active": true, "kinetic_energy": "Na 73%, O 24%"}, {"frequency_cm-1": 260, "symmetry": "A2", "relative_intensity": null, "raman_active": true, "kinetic_energy": "Na 65%, O 29%"}, {"frequency_cm-1": 261, "symmetry": "A1 (∥ c)", "relative_intensity": 2, "raman_active": true, "kinetic_energy": "Na 81%"}, {"frequency_cm-1": 262, "symmetry": "B1 (∥ a)", "relative_intensity": 17, "raman_active": true, "kinetic_energy": "Na 59%, O 41%"}, {"frequency_cm-1": 278, "symmetry": "B2 (∥ b)", "relative_intensity": 2, "raman_active": true, "kinetic_energy": "Na 88%"}, {"frequency_cm-1": 287, "symmetry": "B1 (∥ a)", "relative_intensity": 2, "raman_active": true, "kinetic_energy": "Na 56%, O 35%"}, {"frequency_cm-1": 288, "symmetry": "A2", "relative_intensity": null, "raman_active": true, "kinetic_energy": "Na 58%, O 40%"}, {"frequency_cm-1": 294, "symmetry": "A1 (∥ c)", "relative_intensity": 1, "raman_active": true, "kinetic_energy": "Na 58%, N 30%"}, {"frequency_cm-1": 310, "symmetry": "B1 (∥ a)", "relative_intensity": 0, "raman_active": true, "kinetic_energy": "O 43%, Na 30%, N 19%"}, {"frequency_cm-1": 311, "symmetry": "B2 (∥ b)", "relative_intensity": 0, "raman_active": true, "kinetic_energy": "Na 87%"}, {"frequency_cm-1": 323, "symmetry": "A2", "relative_intensity": null, "raman_active": true, "kinetic_energy": "O 36%, Na 32%, N 30%"}, {"frequency_cm-1": 328, "symmetry": "A1 (∥ c)", "relative_intensity": 13, "raman_active": true, "kinetic_energy": "Na 80%, O 17%"}, {"frequency_cm-1": 342, "symmetry": "A2", "relative_intensity": null, "raman_active": true, "kinetic_energy": "O 60%, Na 34%"}, {"frequency_cm-1": 343, "symmetry": "B1 (∥ a)", "relative_intensity": 0, "raman_active": true, "kinetic_energy": "O 46%, Na 45%"}, {"frequency_cm-1": 358, "symmetry": "A1 (∥ c)", "relative_intensity": 4, "raman_active": true, "kinetic_energy": "O 49%, N 30%"}, {"frequency_cm-1": 363, "symmetry": "B2 (∥ b)", "relative_intensity": 6, "raman_active": true, "kinetic_energy": "O 48%, N 42%"}, {"frequency_cm-1": 394, "symmetry": "B1 (∥ a)", "relative_intensity": 47, "raman_active": true, "kinetic_energy": "O 77%"}, {"frequency_cm-1": 395, "symmetry": "A2", "relative_intensity": null, "raman_active": true, "kinetic_energy": "O 73%, Na 16%"}, {"frequency_cm-1": 398, "symmetry": "A1 (∥ c)", "relative_intensity": 74, "raman_active": true, "kinetic_energy": "O 73%, Na 22%"}, {"frequency_cm-1": 413, "symmetry": "A1 (∥ c)", "relative_intensity": 0, "raman_active": true, "kinetic_energy": "O 80%"}, {"frequency_cm-1": 414, "symmetry": "A2", "relative_intensity": null, "raman_active": true, "kinetic_energy": "O 46%, N 44%"}, {"frequency_cm-1": 416, "symmetry": "B2 (∥ b)", "relative_intensity": 23, "raman_active": true, "kinetic_energy": "O 85%"}, {"frequency_cm-1": 420, "symmetry": "B1 (∥ a)", "relative_intensity": 52, "raman_active": true, "kinetic_energy": "O 47%, N 37%"}, {"frequency_cm-1": 436, "symmetry": "B2 (∥ b)", "relative_intensity": 5, "raman_active": true, "kinetic_energy": "O 81%"}, {"frequency_cm-1": 510, "symmetry": "A1 (∥ c)", "relative_intensity": 10, "raman_active": true, "kinetic_energy": "O 98%"}, {"frequency_cm-1": 514, "symmetry": "A2", "relative_intensity": null, "raman_active": true, "kinetic_energy": "O 99%"}, {"frequency_cm-1": 517, "symmetry": "B1 (∥ a)", "relative_intensity": 2, "raman_active": true, "kinetic_energy": "O 99%"}, {"frequency_cm-1": 522, "symmetry": "B2 (∥ b)", "relative_intensity": 2, "raman_active": true, "kinetic_energy": "O 92%"}, {"frequency_cm-1": 545, "symmetry": "A1 (∥ c)", "relative_intensity": 100, "raman_active": true, "kinetic_energy": "O 91%"}, {"frequency_cm-1": 568, "symmetry": "B1 (∥ a)", "relative_intensity": 91, "raman_active": true, "kinetic_energy": "O 94%"}, {"frequency_cm-1": 569, "symmetry": "A2", "relative_intensity": null, "raman_active": true, "kinetic_energy": "O 94%"}, {"frequency_cm-1": 663, "symmetry": "B2 (∥ b)", "relative_intensity": 9, "raman_active": true, "kinetic_energy": "O 87%"}, {"frequency_cm-1": 690, "symmetry": "A1 (∥ c)", "relative_intensity": 0, "raman_active": true, "kinetic_energy": "O 90%"}, {"frequency_cm-1": 691, "symmetry": "B2 (∥ b)", "relative_intensity": 53, "raman_active": true, "kinetic_energy": "O 89%"}, {"frequency_cm-1": 931, "symmetry": "A1 (∥ c)", "relative_intensity": 2, "raman_active": true, "kinetic_energy": "N 88%", "motion": "stretches W–N"}, {"frequency_cm-1": 935, "symmetry": "B2 (∥ b)", "relative_intensity": 65, "raman_active": true, "kinetic_energy": "N 88%", "motion": "stretches W–N"}]}, "ground_state": {"method": "r²SCAN", "program": "dft", "energy_above_hull_meV_per_atom": 0, "magnetic_order": "none"}, "notes_on_the_results": {"notes": ["The second strongest line, at 568 cm⁻¹, is 91% as strong as the strongest, so a small error could make them change places.", "The Born charges, as means over directions and each element's atoms, are 1.05 for Na, 4.00 for W, −1.87 for O and −1.77 for N. A line's dipole needn't follow from the mean Born charges, since their principal values run from 0.71 to 1.31 for Na, from 2.84 to 4.74 for W, from −3.27 to −0.94 for O and from −3.25 to −0.97 for N."]}, "run_times": {"this_property": ["r²SCAN DFPT Γ-point phonons, permittivity and Born charges with their ground state (22 atoms, 32 k-points, further k-points of its own for the field's response): 43 s on 16 vCPUs (AMD EPYC)."]}}